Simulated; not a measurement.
{"material": "amorphous Sc₁O₁.₂₉N₀.₁₄ on GaN", "family": "amorphous insulators on GaN and silicon carbide", "design": {"channel": "GaN", "host": "Sc", "guest": null, "share": 0.1, "nitrogen": 0.1}, "what": "one periodic stack of amorphous Sc₁O₁.₂₉N₀.₁₄ and GaN(0001), with two interfaces", "formula": "Ga120Sc47H18N127O69", "method": "Quenched from the melt with the learned potential PET-MAD, and partly relaxed in r²SCAN with the channel's inner planes held. The barriers use this stack's line-up, HSE06 edges for the channel, and dielectric-dependent PBE0 edges for the vibrating glass. The channel is two mirrored halves, whose backs are capped with hydrogen and face each other across a gap.", "check_against_measurements": {"summary": "Barriers for holes were compared with 18 photoemission values from three groups, mostly of simple oxides on GaN. A change of insulator within one group's values was 0.63 eV off, against 1.03 eV for predicting no change, but among the metal oxides alone it was hardly better than predicting no change. Barriers for electrons failed the same check (1.6 eV off, no better than no change), and oxynitrides, the interface's own dipole and the other properties are unchecked.", "properties": {"barrier for holes": {"bar": "missed, with an error in a change of 0.63 eV, where 0.5 was allowed and predicting no change gives 1.03", "least_change_taken_as_resolved": "0.65 eV"}}, "failed": {"barrier for electrons": "an error in a change of 1.63 eV, against a bar of 0.50 and 1.60 for predicting no change"}}, "known_limit": "Against 12 measured cases on GaN and SiC, ten of this method's conduction edges were within about 0.8 eV, as often high as low. MgO's was about 3 eV too low, and that of an oxide of Al and Ti 1.5 eV too high. So a change in the barrier for electrons between insulators was no better than predicting none.", "caveats": ["By our own rule, a cell is partly crystallised if its cations' strongest Bragg peak is over half a perfect crystal's. Glassy ones have 0.15 to 0.4 of it, and some lie between.", "The hybrid's gaps of these glasses can miss those of real films by about 2 eV either way. Silica's is 9.9 eV against a measured 8.9 (Afanas'ev and Stesmans, 2000), and MgO's barriers on GaN are 2.3 eV for holes and 0.1 for electrons, against a measured 1.2 and 2.8 (Supardan and colleagues, 2019)."], "quench_ps": 13.8, "partly_crystallised": false, "strongest_bragg_peak_of_the_cations": 0.473, "barriers_ev": {"electrons": 1.378, "holes": 0.523}, "r2scan_gap_at_one_k_point_ev": 2.168, "largest_force_left_ev_angstrom": 0.076, "structure_from_learned_potential": {"lattice_angstrom": [[9.567, 5.524, 0.0], [-9.567, 5.524, 0.0], [0.0, 0.0, 47.07]], "sites_fractional": [["Ga", 0.0017, 0.4994, 0.5954], ["Ga", 0.1676, 0.8332, 0.597], ["Ga", 0.0019, 0.0003, 0.5963], ["Ga", 0.1675, 0.3321, 0.5963], ["Ga", 0.3333, 0.6654, 0.5956], ["Ga", 0.3334, 0.1641, 0.5963], ["Ga", 0.5, 0.4983, 0.5956], ["Ga", 0.6661, 0.8303, 0.5953], ["Ga", 0.4992, 0.9986, 0.5962], ["Ga", 0.6674, 0.3317, 0.5956], ["Ga", 0.8342, 0.6654, 0.5948], ["Ga", 0.8349, 0.1663, 0.5958], ["N", 0.1667, 0.666, 0.5821], ["N", 0.3342, 0.9996, 0.5823], ["N", 0.1685, 0.167, 0.5827], ["N", 0.3333, 0.4977, 0.5824], ["N", 0.4998, 0.8322, 0.5824], ["N", 0.4999, 0.3315, 0.5826], ["N", 0.6664, 0.6643, 0.5822], ["N", 0.8341, 0.9987, 0.5827], ["N", 0.6675, 0.1653, 0.5826], ["N", 0.8345, 0.4984, 0.5821], ["N", 0.0006, 0.8331, 0.5823], ["N", 0.0015, 0.3322, 0.5826], ["Ga", 0.1667, 0.667, 0.5409], ["Ga", 0.3334, 0.9999, 0.541], ["Ga", 0.1671, 0.1667, 0.5411], ["Ga", 0.3332, 0.4996, 0.5409], ["Ga", 0.4997, 0.8333, 0.5409], ["Ga", 0.4999, 0.3329, 0.541], ["Ga", 0.6666, 0.6663, 0.5406], ["Ga", 0.8337, 0.9998, 0.541], ["Ga", 0.6666, 0.1663, 0.541], ["Ga", 0.8337, 0.4998, 0.5407], ["Ga", 0.0007, 0.8336, 0.541], ["Ga", 0.0003, 0.3333, 0.5409], ["N", 0.0, 0.5, 0.5273], ["N", 0.1667, 0.8333, 0.5273], ["N", 0.0, 0.0, 0.5273], ["N", 0.1667, 0.3333, 0.5273], ["N", 0.3333, 0.6667, 0.5273], ["N", 0.3333, 0.1667, 0.5273], ["N", 0.5, 0.5, 0.5273], ["N", 0.6667, 0.8333, 0.5273], ["N", 0.5, 0.0, 0.5273], ["N", 0.6667, 0.3333, 0.5273], ["N", 0.8333, 0.6667, 0.5273], ["N", 0.8333, 0.1667, 0.5273], ["Ga", 0.0, 0.5, 0.4857], ["Ga", 0.1667, 0.8333, 0.4857], ["Ga", 0.0, 0.0, 0.4857], ["Ga", 0.1667, 0.3333, 0.4857], ["Ga", 0.3333, 0.6667, 0.4857], ["Ga", 0.3333, 0.1667, 0.4857], ["Ga", 0.5, 0.5, 0.4857], ["Ga", 0.6667, 0.8333, 0.4857], ["Ga", 0.5, 0.0, 0.4857], ["Ga", 0.6667, 0.3333, 0.4857], ["Ga", 0.8333, 0.6667, 0.4857], ["Ga", 0.8333, 0.1667, 0.4857], ["N", 0.1667, 0.6667, 0.4721], ["N", 0.3333, 1.0, 0.4721], ["N", 0.1667, 0.1667, 0.4721], ["N", 0.3333, 0.5, 0.4721], ["N", 0.5, 0.8333, 0.4721], ["N", 0.5, 0.3333, 0.4721], ["N", 0.6667, 0.6667, 0.4721], ["N", 0.8333, 1.0, 0.4721], ["N", 0.6667, 0.1667, 0.4721], ["N", 0.8333, 0.5, 0.4721], ["N", 0.0, 0.8333, 0.4721], ["N", 1.0, 0.3333, 0.4721], ["Ga", 0.1667, 0.6667, 0.4305], ["Ga", 0.3333, 1.0, 0.4305], ["Ga", 0.1667, 0.1667, 0.4305], ["Ga", 0.3333, 0.5, 0.4305], ["Ga", 0.5, 0.8333, 0.4305], ["Ga", 0.5, 0.3333, 0.4305], ["Ga", 0.6667, 0.6667, 0.4305], ["Ga", 0.8333, 1.0, 0.4305], ["Ga", 0.6667, 0.1667, 0.4305], ["Ga", 0.8333, 0.5, 0.4305], ["Ga", 0.0, 0.8333, 0.4305], ["Ga", 1.0, 0.3333, 0.4305], ["N", 0.0, 0.5, 0.417], ["N", 0.1667, 0.8333, 0.417], ["N", 0.0, 0.0, 0.417], ["N", 0.1667, 0.3333, 0.417], ["N", 0.3333, 0.6667, 0.417], ["N", 0.3333, 0.1667, 0.417], ["N", 0.5, 0.5, 0.417], ["N", 0.6667, 0.8333, 0.417], ["N", 0.5, 0.0, 0.417], ["N", 0.6667, 0.3333, 0.417], ["N", 0.8333, 0.6667, 0.417], ["N", 0.8333, 0.1667, 0.417], ["Ga", 0.0, 0.5, 0.3754], ["Ga", 0.1667, 0.8333, 0.3754], ["Ga", 0.0, 0.0, 0.3754], ["Ga", 0.1667, 0.3333, 0.3754], ["Ga", 0.3333, 0.6667, 0.3754], ["Ga", 0.3333, 0.1667, 0.3754], ["Ga", 0.5, 0.5, 0.3754], ["Ga", 0.6667, 0.8333, 0.3754], ["Ga", 0.5, 0.0, 0.3754], ["Ga", 0.6667, 0.3333, 0.3754], ["Ga", 0.8333, 0.6667, 0.3754], ["Ga", 0.8333, 0.1667, 0.3754], ["N", 0.1667, 0.6667, 0.3618], ["N", 0.3333, 1.0, 0.3618], ["N", 0.1667, 0.1667, 0.3618], ["N", 0.3333, 0.5, 0.3618], ["N", 0.5, 0.8333, 0.3618], ["N", 0.5, 0.3333, 0.3618], ["N", 0.6667, 0.6667, 0.3618], ["N", 0.8333, 1.0, 0.3618], ["N", 0.6667, 0.1667, 0.3618], ["N", 0.8333, 0.5, 0.3618], ["N", 0.0, 0.8333, 0.3618], ["N", 1.0, 0.3333, 0.3618], ["H", 0.3333, 1.0, 0.3401], ["H", 0.1667, 0.1667, 0.3401], ["H", 0.3333, 0.5, 0.3401], ["H", 0.5, 0.8333, 0.3401], ["H", 0.6667, 0.6667, 0.3401], ["H", 0.6667, 0.1667, 0.3401], ["H", 0.8333, 0.5, 0.3401], ["H", 0.0, 0.8333, 0.3401], ["H", 1.0, 0.3333, 0.3401], ["Ga", 0.0037, 0.5017, 0.0012], ["Ga", 0.169, 0.8382, 0.9981], ["Ga", 0.0044, 0.0041, 0.0002], ["Ga", 0.1687, 0.3369, 0.9985], ["Ga", 0.3341, 0.6694, 0.0003], ["Ga", 0.3362, 0.1682, 0.998], ["Ga", 0.5, 0.5006, 0.9996], ["Ga", 0.6676, 0.8354, 0.0018], ["Ga", 0.5012, 0.0025, 0.9983], ["Ga", 0.6658, 0.3305, 0.0009], ["Ga", 0.834, 0.6682, 0.0022], ["Ga", 0.8357, 0.1684, 0.9993], ["N", 0.1685, 0.6716, 0.0132], ["N", 0.3346, 0.0032, 0.0132], ["N", 0.1708, 0.1713, 0.0124], ["N", 0.3329, 0.5018, 0.0134], ["N", 0.5003, 0.8348, 0.0137], ["N", 0.4999, 0.3342, 0.0132], ["N", 0.6658, 0.6666, 0.0141], ["N", 0.8364, 0.0015, 0.0138], ["N", 0.669, 0.1663, 0.0138], ["N", 0.8344, 0.5, 0.0137], ["N", 0.0027, 0.8361, 0.0135], ["N", 0.0022, 0.334, 0.0134], ["Ga", 0.1673, 0.6681, 0.0549], ["Ga", 0.3336, 0.0006, 0.0545], ["Ga", 0.168, 0.1678, 0.0545], ["Ga", 0.333, 0.5001, 0.0549], ["Ga", 0.4997, 0.8339, 0.0551], ["Ga", 0.4995, 0.3331, 0.0548], ["Ga", 0.666, 0.6663, 0.0555], ["Ga", 0.8341, 0.0006, 0.0552], ["Ga", 0.6668, 0.166, 0.055], ["Ga", 0.8334, 0.4995, 0.0554], ["Ga", 0.0014, 0.8342, 0.0551], ["Ga", 0.0004, 0.3329, 0.055], ["N", 0.0, 0.5, 0.0688], ["N", 0.1667, 0.8333, 0.0688], ["N", 0.0, 0.0, 0.0688], ["N", 0.1667, 0.3333, 0.0688], ["N", 0.3333, 0.6667, 0.0688], ["N", 0.3333, 0.1667, 0.0688], ["N", 0.5, 0.5, 0.0688], ["N", 0.6667, 0.8333, 0.0688], ["N", 0.5, 0.0, 0.0688], ["N", 0.6667, 0.3333, 0.0688], ["N", 0.8333, 0.6667, 0.0688], ["N", 0.8333, 0.1667, 0.0688], ["Ga", 0.0, 0.5, 0.1104], ["Ga", 0.1667, 0.8333, 0.1104], ["Ga", 0.0, 0.0, 0.1104], ["Ga", 0.1667, 0.3333, 0.1104], ["Ga", 0.3333, 0.6667, 0.1104], ["Ga", 0.3333, 0.1667, 0.1104], ["Ga", 0.5, 0.5, 0.1104], ["Ga", 0.6667, 0.8333, 0.1104], ["Ga", 0.5, 0.0, 0.1104], ["Ga", 0.6667, 0.3333, 0.1104], ["Ga", 0.8333, 0.6667, 0.1104], ["Ga", 0.8333, 0.1667, 0.1104], ["N", 0.1667, 0.6667, 0.124], ["N", 0.3333, 1.0, 0.124], ["N", 0.1667, 0.1667, 0.124], ["N", 0.3333, 0.5, 0.124], ["N", 0.5, 0.8333, 0.124], ["N", 0.5, 0.3333, 0.124], ["N", 0.6667, 0.6667, 0.124], ["N", 0.8333, 1.0, 0.124], ["N", 0.6667, 0.1667, 0.124], ["N", 0.8333, 0.5, 0.124], ["N", 0.0, 0.8333, 0.124], ["N", 1.0, 0.3333, 0.124], ["Ga", 0.1667, 0.6667, 0.1655], ["Ga", 0.3333, 1.0, 0.1655], ["Ga", 0.1667, 0.1667, 0.1655], ["Ga", 0.3333, 0.5, 0.1655], ["Ga", 0.5, 0.8333, 0.1655], ["Ga", 0.5, 0.3333, 0.1655], ["Ga", 0.6667, 0.6667, 0.1655], ["Ga", 0.8333, 1.0, 0.1655], ["Ga", 0.6667, 0.1667, 0.1655], ["Ga", 0.8333, 0.5, 0.1655], ["Ga", 0.0, 0.8333, 0.1655], ["Ga", 1.0, 0.3333, 0.1655], ["N", 0.0, 0.5, 0.1791], ["N", 0.1667, 0.8333, 0.1791], ["N", 0.0, 0.0, 0.1791], ["N", 0.1667, 0.3333, 0.1791], ["N", 0.3333, 0.6667, 0.1791], ["N", 0.3333, 0.1667, 0.1791], ["N", 0.5, 0.5, 0.1791], ["N", 0.6667, 0.8333, 0.1791], ["N", 0.5, 0.0, 0.1791], ["N", 0.6667, 0.3333, 0.1791], ["N", 0.8333, 0.6667, 0.1791], ["N", 0.8333, 0.1667, 0.1791], ["Ga", 0.0, 0.5, 0.2207], ["Ga", 0.1667, 0.8333, 0.2207], ["Ga", 0.0, 0.0, 0.2207], ["Ga", 0.1667, 0.3333, 0.2207], ["Ga", 0.3333, 0.6667, 0.2207], ["Ga", 0.3333, 0.1667, 0.2207], ["Ga", 0.5, 0.5, 0.2207], ["Ga", 0.6667, 0.8333, 0.2207], ["Ga", 0.5, 0.0, 0.2207], ["Ga", 0.6667, 0.3333, 0.2207], ["Ga", 0.8333, 0.6667, 0.2207], ["Ga", 0.8333, 0.1667, 0.2207], ["N", 0.1667, 0.6667, 0.2343], ["N", 0.3333, 1.0, 0.2343], ["N", 0.1667, 0.1667, 0.2343], ["N", 0.3333, 0.5, 0.2343], ["N", 0.5, 0.8333, 0.2343], ["N", 0.5, 0.3333, 0.2343], ["N", 0.6667, 0.6667, 0.2343], ["N", 0.8333, 1.0, 0.2343], ["N", 0.6667, 0.1667, 0.2343], ["N", 0.8333, 0.5, 0.2343], ["N", 0.0, 0.8333, 0.2343], ["N", 1.0, 0.3333, 0.2343], ["H", 0.3333, 1.0, 0.256], ["H", 0.1667, 0.1667, 0.256], ["H", 0.3333, 0.5, 0.256], ["H", 0.5, 0.8333, 0.256], ["H", 0.6667, 0.6667, 0.256], ["H", 0.6667, 0.1667, 0.256], ["H", 0.8333, 0.5, 0.256], ["H", 0.0, 0.8333, 0.256], ["H", 1.0, 0.3333, 0.256], ["N", 0.1729, 0.8333, 0.6366], ["Sc", 0.6705, 0.9952, 0.6533], ["N", 0.5051, 0.006, 0.9588], ["O", 0.5105, 0.3536, 0.9107], ["O", 0.251, 0.2572, 0.7347], ["O", 0.6824, 0.1913, 0.7442], ["N", 0.829, 0.4989, 0.9027], ["O", 0.9958, 0.4898, 0.6355], ["O", 0.1647, 0.5039, 0.6833], ["O", 0.4823, 0.1671, 0.6862], ["O", 0.3081, 0.8182, 0.6862], ["O", 0.4826, 0.5062, 0.9607], ["O", 0.4662, 0.8305, 0.8543], ["Sc", 0.5207, 0.1836, 0.9351], ["Sc", 0.5043, 0.6727, 0.9395], ["Sc", 0.451, 0.6585, 0.8762], ["O", 0.7573, 0.0986, 0.7949], ["Sc", 0.5064, 0.3312, 0.6585], ["Sc", 0.8203, 0.3068, 0.8916], ["O", 0.3511, 0.3381, 0.6823], ["O", 0.3555, 0.5291, 0.9117], ["Sc", 0.3392, 0.8477, 0.9376], ["O", 0.1519, 0.643, 0.9061], ["O", 0.5064, 1.0, 0.6358], ["Sc", 0.1584, 0.5351, 0.7727], ["Sc", 0.835, 0.8666, 0.8844], ["Sc", 0.3412, 0.9867, 0.6601], ["O", 0.3424, 0.1769, 0.9576], ["O", 0.496, 0.4966, 0.6355], ["O", 0.8448, 0.7014, 0.8635], ["O", 0.3432, 0.6264, 0.7936], ["Sc", 0.2987, 0.7236, 0.8269], ["Sc", 0.3453, 0.1534, 0.7208], ["Sc", 0.6304, 0.9537, 0.8252], ["O", 0.7523, 0.8854, 0.8487], ["Sc", 0.1725, 0.6675, 0.6566], ["O", 0.7495, 0.3961, 0.8008], ["O", 0.6725, 0.038, 0.6932], ["Sc", 0.0086, 0.5035, 0.7142], ["O", 0.3619, 0.5544, 0.7396], ["Sc", 0.9961, 0.6893, 0.8878], ["O", 0.5222, 0.3311, 0.7359], ["Sc", 0.9915, 0.3123, 0.6605], ["O", 0.681, 0.7055, 0.9105], ["Sc", 0.7097, 0.0334, 0.7558], ["O", 0.4466, 0.9061, 0.8027], ["O", 0.8443, 0.9975, 0.9149], ["Sc", 0.6758, 0.0137, 0.9379], ["Sc", 0.5135, 0.9994, 0.8826], ["O", 0.2807, 0.5629, 0.8525], ["Sc", 0.0662, 0.2346, 0.7307], ["O", 0.9178, 0.3753, 0.8542], ["Sc", 0.3342, 0.8549, 0.7687], ["Sc", 0.3736, 0.708, 0.7122], ["O", 0.9986, 0.6554, 0.6855], ["Sc", 0.6922, 0.3682, 0.7601], ["O", 0.503, 0.8419, 0.7459], ["O", 0.1676, 0.3448, 0.9583], ["O", 0.1918, 0.6792, 0.7359], ["O", 0.6578, 0.6373, 0.7452], ["Sc", 0.3302, 0.4976, 0.659], ["Sc", 0.3478, 0.3459, 0.9322], ["O", 0.4807, 0.6306, 0.6873], ["O", 0.9937, 0.8514, 0.9096], ["Sc", 0.1567, 0.5089, 0.9366], ["Sc", 0.5075, 0.6838, 0.7687], ["O", 0.35, 0.9985, 0.9091], ["Sc", 0.8358, 0.5015, 0.9464], ["O", 0.1622, 0.3247, 0.6368], ["O", 0.043, 0.3885, 0.742], ["O", 0.3157, 0.6404, 0.6344], ["O", 0.6705, 0.4996, 0.6815], ["O", 0.6704, 0.3343, 0.9615], ["Sc", 0.9528, 0.9586, 0.7088], ["O", 0.8321, 0.662, 0.6346], ["O", 0.0071, 0.44, 0.8001], ["Sc", 0.7243, 0.7081, 0.8311], ["O", 0.889, 0.0432, 0.7421], ["Sc", 0.9704, 0.5944, 0.8134], ["O", 0.8441, 0.4984, 0.7349], ["O", 0.3394, 0.1649, 0.6365], ["N", 0.8295, 0.8012, 0.684], ["O", 0.6695, 0.3458, 0.6348], ["Sc", 0.844, 0.8333, 0.9431], ["Sc", 0.4473, 0.4565, 0.7204], ["Sc", 0.1774, 0.0092, 0.9322], ["O", 0.1739, 0.1755, 0.9153], ["O", 0.0069, 0.5058, 0.9616], ["O", 0.8594, 0.3554, 0.6851], ["O", 0.6616, 0.8263, 0.6348], ["Sc", 0.8308, 0.4944, 0.6569], ["O", 0.6774, 0.7998, 0.7933], ["Sc", 0.0085, 0.1775, 0.9337], ["O", 0.3302, 0.6713, 0.9596], ["Sc", 0.8049, 0.6437, 0.7143], ["Sc", 0.6626, 0.6763, 0.6602], ["O", 0.661, 0.1173, 0.8484], ["Sc", 0.8324, 0.7872, 0.7691], ["Sc", 0.1707, 0.1583, 0.6616], ["O", 0.8333, 0.6681, 0.9625], ["O", 0.6729, 0.8339, 0.9616], ["O", 0.1607, 0.7148, 0.7923], ["Sc", 0.9994, 0.8346, 0.656], ["O", 0.0163, 0.3482, 0.9078], ["N", 0.1598, 0.9956, 0.6886], ["Sc", 0.1446, 0.833, 0.7172], ["O", 0.025, 0.0073, 0.6353], ["O", 0.1831, 0.8585, 0.9588], ["Sc", 0.655, 0.526, 0.8907], ["O", 0.5641, 0.5812, 0.8571], ["Sc", 0.8125, 0.2745, 0.8188], ["Sc", 0.67, 0.2052, 0.7023], ["O", 0.8475, 0.1555, 0.9604], ["O", 0.0941, 0.664, 0.8497], ["O", 0.863, 0.698, 0.802], ["N", 0.6522, 0.1437, 0.9091], ["O", 0.0283, 0.1814, 0.6884], ["O", 0.0125, 0.0043, 0.96], ["N", 0.9641, 0.816, 0.7357], ["Sc", 0.1073, 0.501, 0.8725], ["O", 0.3034, 0.98, 0.7421], ["O", 0.5014, 0.835, 0.9114], ["O", 0.8369, 0.1636, 0.6356]]}, "structure_after_r2scan": {"lattice_angstrom": [[9.567, 5.524, 0.0], [-9.567, 5.524, 0.0], [0.0, 0.0, 47.07]], "sites_fractional": [["Ga", 0.9985, 0.4972, 0.5958], ["Ga", 0.1648, 0.8312, 0.5973], ["Ga", 0.9989, 0.9981, 0.5965], ["Ga", 0.1643, 0.3298, 0.5966], ["Ga", 0.3305, 0.6633, 0.596], ["Ga", 0.3305, 0.1622, 0.5966], ["Ga", 0.4968, 0.4962, 0.596], ["Ga", 0.6632, 0.8284, 0.5956], ["Ga", 0.4966, 0.997, 0.5963], ["Ga", 0.6644, 0.3297, 0.5959], ["Ga", 0.831, 0.6635, 0.5952], ["Ga", 0.832, 0.1642, 0.5961], ["N", 0.1641, 0.6637, 0.5824], ["N", 0.3318, 0.9981, 0.5826], ["N", 0.1658, 0.1651, 0.5828], ["N", 0.3304, 0.4958, 0.5826], ["N", 0.4971, 0.8304, 0.5826], ["N", 0.4973, 0.3297, 0.5828], ["N", 0.6635, 0.6624, 0.5824], ["N", 0.8315, 0.9969, 0.5829], ["N", 0.6651, 0.1638, 0.5827], ["N", 0.8317, 0.4967, 0.5824], ["N", 0.9976, 0.8311, 0.5825], ["N", 0.9987, 0.3304, 0.5828], ["Ga", 0.1664, 0.6667, 0.5411], ["Ga", 0.3331, 0.9997, 0.5412], ["Ga", 0.1669, 0.1667, 0.5412], ["Ga", 0.3328, 0.4994, 0.5411], ["Ga", 0.4994, 0.8331, 0.5411], ["Ga", 0.4995, 0.3327, 0.5412], ["Ga", 0.6663, 0.6662, 0.5409], ["Ga", 0.8335, 0.9997, 0.5412], ["Ga", 0.6664, 0.1662, 0.5411], ["Ga", 0.8334, 0.4997, 0.5409], ["Ga", 0.0002, 0.8333, 0.5412], ["Ga", 0.0002, 0.3331, 0.5411], ["N", 0.0, 0.5, 0.5273], ["N", 0.1667, 0.8333, 0.5273], ["N", 0.0, 0.0, 0.5273], ["N", 0.1667, 0.3333, 0.5273], ["N", 0.3333, 0.6667, 0.5273], ["N", 0.3333, 0.1667, 0.5273], ["N", 0.5, 0.5, 0.5273], ["N", 0.6667, 0.8333, 0.5273], ["N", 0.5, 0.0, 0.5273], ["N", 0.6667, 0.3333, 0.5273], ["N", 0.8333, 0.6667, 0.5273], ["N", 0.8333, 0.1667, 0.5273], ["Ga", 0.0, 0.5, 0.4857], ["Ga", 0.1667, 0.8333, 0.4857], ["Ga", 0.0, 0.0, 0.4857], ["Ga", 0.1667, 0.3333, 0.4857], ["Ga", 0.3333, 0.6667, 0.4857], ["Ga", 0.3333, 0.1667, 0.4857], ["Ga", 0.5, 0.5, 0.4857], ["Ga", 0.6667, 0.8333, 0.4857], ["Ga", 0.5, 0.0, 0.4857], ["Ga", 0.6667, 0.3333, 0.4857], ["Ga", 0.8333, 0.6667, 0.4857], ["Ga", 0.8333, 0.1667, 0.4857], ["N", 0.1667, 0.6667, 0.4721], ["N", 0.3333, 1.0, 0.4721], ["N", 0.1667, 0.1667, 0.4721], ["N", 0.3333, 0.5, 0.4721], ["N", 0.5, 0.8333, 0.4721], ["N", 0.5, 0.3333, 0.4721], ["N", 0.6667, 0.6667, 0.4721], ["N", 0.8333, 1.0, 0.4721], ["N", 0.6667, 0.1667, 0.4721], ["N", 0.8333, 0.5, 0.4721], ["N", 0.0, 0.8333, 0.4721], ["N", 1.0, 0.3333, 0.4721], ["Ga", 0.1667, 0.6667, 0.4305], ["Ga", 0.3333, 1.0, 0.4305], ["Ga", 0.1667, 0.1667, 0.4305], ["Ga", 0.3333, 0.5, 0.4305], ["Ga", 0.5, 0.8333, 0.4305], ["Ga", 0.5, 0.3333, 0.4305], ["Ga", 0.6667, 0.6667, 0.4305], ["Ga", 0.8333, 1.0, 0.4305], ["Ga", 0.6667, 0.1667, 0.4305], ["Ga", 0.8333, 0.5, 0.4305], ["Ga", 0.0, 0.8333, 0.4305], ["Ga", 1.0, 0.3333, 0.4305], ["N", 0.0, 0.5, 0.417], ["N", 0.1667, 0.8333, 0.417], ["N", 0.0, 0.0, 0.417], ["N", 0.1667, 0.3333, 0.417], ["N", 0.3333, 0.6667, 0.417], ["N", 0.3333, 0.1667, 0.417], ["N", 0.5, 0.5, 0.417], ["N", 0.6667, 0.8333, 0.417], ["N", 0.5, 0.0, 0.417], ["N", 0.6667, 0.3333, 0.417], ["N", 0.8333, 0.6667, 0.417], ["N", 0.8333, 0.1667, 0.417], ["Ga", 0.0, 0.5, 0.3754], ["Ga", 0.1667, 0.8333, 0.3754], ["Ga", 0.0, 0.0, 0.3754], ["Ga", 0.1667, 0.3333, 0.3754], ["Ga", 0.3333, 0.6667, 0.3754], ["Ga", 0.3333, 0.1667, 0.3754], ["Ga", 0.5, 0.5, 0.3754], ["Ga", 0.6667, 0.8333, 0.3754], ["Ga", 0.5, 0.0, 0.3754], ["Ga", 0.6667, 0.3333, 0.3754], ["Ga", 0.8333, 0.6667, 0.3754], ["Ga", 0.8333, 0.1667, 0.3754], ["N", 0.1667, 0.6667, 0.3618], ["N", 0.3333, 1.0, 0.3618], ["N", 0.1667, 0.1667, 0.3618], ["N", 0.3333, 0.5, 0.3618], ["N", 0.5, 0.8333, 0.3618], ["N", 0.5, 0.3333, 0.3618], ["N", 0.6667, 0.6667, 0.3618], ["N", 0.8333, 1.0, 0.3618], ["N", 0.6667, 0.1667, 0.3618], ["N", 0.8333, 0.5, 0.3618], ["N", 0.0, 0.8333, 0.3618], ["N", 1.0, 0.3333, 0.3618], ["H", 0.3333, 1.0, 0.3401], ["H", 0.1667, 0.1667, 0.3401], ["H", 0.3333, 0.5, 0.3401], ["H", 0.5, 0.8333, 0.3401], ["H", 0.6667, 0.6667, 0.3401], ["H", 0.6667, 0.1667, 0.3401], ["H", 0.8333, 0.5, 0.3401], ["H", 0.0, 0.8333, 0.3401], ["H", 1.0, 0.3333, 0.3401], ["Ga", 0.0043, 0.5029, 0.0011], ["Ga", 0.1701, 0.8398, 0.9982], ["Ga", 0.0048, 0.0051, 0.0001], ["Ga", 0.169, 0.3381, 0.9984], ["Ga", 0.3347, 0.6705, 0.0001], ["Ga", 0.3368, 0.1696, 0.998], ["Ga", 0.5003, 0.5021, 0.9996], ["Ga", 0.6685, 0.8366, 0.0016], ["Ga", 0.5019, 0.0038, 0.9984], ["Ga", 0.6668, 0.3321, 0.0009], ["Ga", 0.8349, 0.6693, 0.0021], ["Ga", 0.8363, 0.1693, 0.9994], ["N", 0.1694, 0.6728, 0.0132], ["N", 0.3353, 0.0048, 0.0132], ["N", 0.1713, 0.1724, 0.0124], ["N", 0.3332, 0.503, 0.0133], ["N", 0.5011, 0.8356, 0.0136], ["N", 0.5008, 0.3358, 0.0131], ["N", 0.6668, 0.6679, 0.014], ["N", 0.8372, 0.0024, 0.0138], ["N", 0.6701, 0.168, 0.0138], ["N", 0.8354, 0.5014, 0.0137], ["N", 0.0035, 0.8374, 0.0134], ["N", 0.003, 0.3354, 0.0134], ["Ga", 0.1674, 0.6683, 0.0548], ["Ga", 0.3338, 0.0009, 0.0544], ["Ga", 0.168, 0.1679, 0.0544], ["Ga", 0.3329, 0.5002, 0.0548], ["Ga", 0.4998, 0.8339, 0.055], ["Ga", 0.4995, 0.3332, 0.0547], ["Ga", 0.6661, 0.6664, 0.0554], ["Ga", 0.8342, 0.0006, 0.0551], ["Ga", 0.6669, 0.1661, 0.0549], ["Ga", 0.8334, 0.4997, 0.0553], ["Ga", 0.0015, 0.8344, 0.055], ["Ga", 0.0005, 0.3331, 0.0549], ["N", 0.0, 0.5, 0.0688], ["N", 0.1667, 0.8333, 0.0688], ["N", 0.0, 0.0, 0.0688], ["N", 0.1667, 0.3333, 0.0688], ["N", 0.3333, 0.6667, 0.0688], ["N", 0.3333, 0.1667, 0.0688], ["N", 0.5, 0.5, 0.0688], ["N", 0.6667, 0.8333, 0.0688], ["N", 0.5, 0.0, 0.0688], ["N", 0.6667, 0.3333, 0.0688], ["N", 0.8333, 0.6667, 0.0688], ["N", 0.8333, 0.1667, 0.0688], ["Ga", 0.0, 0.5, 0.1104], ["Ga", 0.1667, 0.8333, 0.1104], ["Ga", 0.0, 0.0, 0.1104], ["Ga", 0.1667, 0.3333, 0.1104], ["Ga", 0.3333, 0.6667, 0.1104], ["Ga", 0.3333, 0.1667, 0.1104], ["Ga", 0.5, 0.5, 0.1104], ["Ga", 0.6667, 0.8333, 0.1104], ["Ga", 0.5, 0.0, 0.1104], ["Ga", 0.6667, 0.3333, 0.1104], ["Ga", 0.8333, 0.6667, 0.1104], ["Ga", 0.8333, 0.1667, 0.1104], ["N", 0.1667, 0.6667, 0.124], ["N", 0.3333, 1.0, 0.124], ["N", 0.1667, 0.1667, 0.124], ["N", 0.3333, 0.5, 0.124], ["N", 0.5, 0.8333, 0.124], ["N", 0.5, 0.3333, 0.124], ["N", 0.6667, 0.6667, 0.124], ["N", 0.8333, 1.0, 0.124], ["N", 0.6667, 0.1667, 0.124], ["N", 0.8333, 0.5, 0.124], ["N", 0.0, 0.8333, 0.124], ["N", 1.0, 0.3333, 0.124], ["Ga", 0.1667, 0.6667, 0.1655], ["Ga", 0.3333, 1.0, 0.1655], ["Ga", 0.1667, 0.1667, 0.1655], ["Ga", 0.3333, 0.5, 0.1655], ["Ga", 0.5, 0.8333, 0.1655], ["Ga", 0.5, 0.3333, 0.1655], ["Ga", 0.6667, 0.6667, 0.1655], ["Ga", 0.8333, 1.0, 0.1655], ["Ga", 0.6667, 0.1667, 0.1655], ["Ga", 0.8333, 0.5, 0.1655], ["Ga", 0.0, 0.8333, 0.1655], ["Ga", 1.0, 0.3333, 0.1655], ["N", 0.0, 0.5, 0.1791], ["N", 0.1667, 0.8333, 0.1791], ["N", 0.0, 0.0, 0.1791], ["N", 0.1667, 0.3333, 0.1791], ["N", 0.3333, 0.6667, 0.1791], ["N", 0.3333, 0.1667, 0.1791], ["N", 0.5, 0.5, 0.1791], ["N", 0.6667, 0.8333, 0.1791], ["N", 0.5, 0.0, 0.1791], ["N", 0.6667, 0.3333, 0.1791], ["N", 0.8333, 0.6667, 0.1791], ["N", 0.8333, 0.1667, 0.1791], ["Ga", 0.0, 0.5, 0.2207], ["Ga", 0.1667, 0.8333, 0.2207], ["Ga", 0.0, 0.0, 0.2207], ["Ga", 0.1667, 0.3333, 0.2207], ["Ga", 0.3333, 0.6667, 0.2207], ["Ga", 0.3333, 0.1667, 0.2207], ["Ga", 0.5, 0.5, 0.2207], ["Ga", 0.6667, 0.8333, 0.2207], ["Ga", 0.5, 0.0, 0.2207], ["Ga", 0.6667, 0.3333, 0.2207], ["Ga", 0.8333, 0.6667, 0.2207], ["Ga", 0.8333, 0.1667, 0.2207], ["N", 0.1667, 0.6667, 0.2343], ["N", 0.3333, 1.0, 0.2343], ["N", 0.1667, 0.1667, 0.2343], ["N", 0.3333, 0.5, 0.2343], ["N", 0.5, 0.8333, 0.2343], ["N", 0.5, 0.3333, 0.2343], ["N", 0.6667, 0.6667, 0.2343], ["N", 0.8333, 1.0, 0.2343], ["N", 0.6667, 0.1667, 0.2343], ["N", 0.8333, 0.5, 0.2343], ["N", 0.0, 0.8333, 0.2343], ["N", 1.0, 0.3333, 0.2343], ["H", 0.3333, 1.0, 0.256], ["H", 0.1667, 0.1667, 0.256], ["H", 0.3333, 0.5, 0.256], ["H", 0.5, 0.8333, 0.256], ["H", 0.6667, 0.6667, 0.256], ["H", 0.6667, 0.1667, 0.256], ["H", 0.8333, 0.5, 0.256], ["H", 0.0, 0.8333, 0.256], ["H", 1.0, 0.3333, 0.256], ["N", 0.1663, 0.8291, 0.6369], ["Sc", 0.6648, 0.9912, 0.6533], ["N", 0.5059, 0.0077, 0.959], ["O", 0.5122, 0.3579, 0.911], ["O", 0.2396, 0.2525, 0.7349], ["O", 0.6719, 0.1853, 0.7444], ["N", 0.83, 0.501, 0.9019], ["O", 0.9887, 0.4858, 0.6358], ["O", 0.1576, 0.4997, 0.6835], ["O", 0.4732, 0.1626, 0.6866], ["O", 0.3004, 0.8139, 0.6863], ["O", 0.4821, 0.5092, 0.9609], ["O", 0.4608, 0.8318, 0.8542], ["Sc", 0.522, 0.1874, 0.9352], ["Sc", 0.5055, 0.6748, 0.9392], ["Sc", 0.4487, 0.6611, 0.8759], ["O", 0.7527, 0.1003, 0.7951], ["Sc", 0.4989, 0.3266, 0.6588], ["Sc", 0.8176, 0.3059, 0.8908], ["O", 0.3415, 0.331, 0.6825], ["O", 0.3551, 0.5313, 0.9118], ["Sc", 0.3399, 0.8498, 0.9374], ["O", 0.15, 0.6444, 0.9058], ["O", 0.5013, 0.9972, 0.6359], ["Sc", 0.1539, 0.5339, 0.7722], ["Sc", 0.8343, 0.8688, 0.8842], ["Sc", 0.3361, 0.9827, 0.6603], ["O", 0.3431, 0.1795, 0.9578], ["O", 0.4878, 0.4914, 0.6358], ["O", 0.843, 0.7051, 0.8631], ["O", 0.3369, 0.6254, 0.7938], ["Sc", 0.2931, 0.7238, 0.8266], ["Sc", 0.3346, 0.1488, 0.7206], ["Sc", 0.6249, 0.9551, 0.8251], ["O", 0.7454, 0.8858, 0.8491], ["Sc", 0.1649, 0.6627, 0.6568], ["O", 0.7426, 0.3982, 0.8009], ["O", 0.6649, 0.0343, 0.693], ["Sc", 0.9987, 0.4985, 0.7145], ["O", 0.3507, 0.5495, 0.7404], ["Sc", 0.9952, 0.6917, 0.887], ["O", 0.511, 0.3281, 0.7366], ["Sc", 0.984, 0.3079, 0.6609], ["O", 0.682, 0.7065, 0.9105], ["Sc", 0.699, 0.0275, 0.7566], ["O", 0.442, 0.9074, 0.8023], ["O", 0.8447, 0.9983, 0.915], ["Sc", 0.677, 0.0148, 0.9378], ["Sc", 0.5118, 0.0012, 0.8827], ["O", 0.2777, 0.5652, 0.8526], ["Sc", 0.0537, 0.2271, 0.7313], ["O", 0.918, 0.3688, 0.8538], ["Sc", 0.3282, 0.8541, 0.7683], ["Sc", 0.3637, 0.7019, 0.7123], ["O", 0.9918, 0.6514, 0.6856], ["Sc", 0.6812, 0.3622, 0.7604], ["O", 0.4938, 0.837, 0.7459], ["O", 0.1673, 0.3469, 0.9583], ["O", 0.1829, 0.6746, 0.736], ["O", 0.6526, 0.6385, 0.7459], ["Sc", 0.3218, 0.4923, 0.6592], ["Sc", 0.3482, 0.3491, 0.932], ["O", 0.4704, 0.6223, 0.688], ["O", 0.9937, 0.8533, 0.9094], ["Sc", 0.1562, 0.5108, 0.9361], ["Sc", 0.501, 0.6811, 0.7687], ["O", 0.3505, 0.0018, 0.9094], ["Sc", 0.8364, 0.5026, 0.9458], ["O", 0.1548, 0.32, 0.6371], ["O", 0.0347, 0.3837, 0.742], ["O", 0.3089, 0.6363, 0.6347], ["O", 0.6623, 0.4944, 0.6817], ["O", 0.672, 0.3368, 0.9616], ["Sc", 0.944, 0.9545, 0.7086], ["O", 0.825, 0.6582, 0.635], ["O", 0.0007, 0.4431, 0.7995], ["Sc", 0.7209, 0.7116, 0.8308], ["O", 0.8789, 0.0332, 0.7434], ["Sc", 0.9662, 0.6, 0.812], ["O", 0.8327, 0.4905, 0.7348], ["O", 0.3328, 0.1607, 0.6367], ["N", 0.8191, 0.7955, 0.6845], ["O", 0.663, 0.342, 0.6352], ["Sc", 0.8454, 0.8334, 0.9425], ["Sc", 0.4317, 0.4479, 0.7206], ["Sc", 0.1784, 0.0113, 0.932], ["O", 0.1746, 0.1781, 0.9156], ["O", 0.0069, 0.5072, 0.9616], ["O", 0.8518, 0.3508, 0.6853], ["O", 0.6544, 0.8215, 0.635], ["Sc", 0.8235, 0.4906, 0.6574], ["O", 0.6695, 0.8038, 0.7934], ["Sc", 0.0079, 0.1795, 0.9334], ["O", 0.3308, 0.6739, 0.9595], ["Sc", 0.7937, 0.6379, 0.7151], ["Sc", 0.6537, 0.6703, 0.6605], ["O", 0.6563, 0.1196, 0.8486], ["Sc", 0.8271, 0.7948, 0.7686], ["Sc", 0.1623, 0.1536, 0.6617], ["O", 0.8351, 0.6689, 0.9625], ["O", 0.6739, 0.8346, 0.9616], ["O", 0.157, 0.7165, 0.7921], ["Sc", 0.9921, 0.8295, 0.6562], ["O", 0.0137, 0.3491, 0.908], ["N", 0.1501, 0.991, 0.6887], ["Sc", 0.1353, 0.8271, 0.7168], ["O", 0.0171, 0.0017, 0.6355], ["O", 0.1854, 0.8614, 0.959], ["Sc", 0.6546, 0.528, 0.8899], ["O", 0.5622, 0.5835, 0.857], ["Sc", 0.8093, 0.2773, 0.8183], ["Sc", 0.6614, 0.2005, 0.7025], ["O", 0.8477, 0.1559, 0.9607], ["O", 0.0871, 0.6612, 0.849], ["O", 0.8598, 0.7057, 0.8015], ["N", 0.6519, 0.145, 0.9095], ["O", 0.0183, 0.1762, 0.6888], ["O", 0.0125, 0.0049, 0.96], ["N", 0.9567, 0.8117, 0.7355], ["Sc", 0.1032, 0.5011, 0.8722], ["O", 0.2938, 0.9764, 0.7418], ["O", 0.5019, 0.8375, 0.9114], ["O", 0.8308, 0.1598, 0.6358]]}, "definitions": "The barrier for holes is the channel's valence edge less the insulator's, and that for electrons is the insulator's conduction edge less the channel's. By our own rule, the glass's valence edge passes over one filled level for every 20 anions, which in oxides usually puts it 0.2 to 0.7 eV under the highest, and with nitrogen can put it further. Its conduction edge passes over up to as many empty levels that are spread over fewer than ten atoms.", "run_times": ["r²SCAN and HSE06 on the channel's crystal (4 atoms): 11 s on 16 vCPUs (Intel Xeon).", "melt, quench and vibrations of the glass with PET-MAD, 6 runs (107 atoms): 2,250 to 2,379 s each on 4 vCPUs (AMD EPYC).", "r²SCAN relaxation of the glass in the DFT code, 6 runs (107 atoms): 133 to 619 s each on 16 vCPUs (AMD EPYC, Intel Xeon).", "levels of the glass in the DFT code, once with HSE06 and twice with dielectric-dependent PBE0, 6 runs (107 atoms): 190 to 621 s each on 16 vCPUs (AMD EPYC, Intel Xeon).", "melt and quench of the insulator on the channel with PET-MAD, 10 runs (291 atoms): 1,000 to 2,315 s each on 16 vCPUs (AMD EPYC, Intel Xeon).", "r²SCAN relaxation of the stack in the DFT code, 10 runs (381 atoms): 334 to 837 s each on 16 vCPUs (AMD EPYC, Intel Xeon)."]}